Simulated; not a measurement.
{"formula": "Sr2NiWO6", "space_group": "I4/m", "property": "magnetic ordering temperature, exchange couplings and magnons", "method": {"name": "r²SCAN+U (U = 2.4 eV on Ni and 3 eV on W) fit to collinear orders' energies, with a classical Monte Carlo", "program": "The DFT code and UppASD 6.0.2", "known_error": "On oxides and fluorides with a U it was mostly too low, and came within a quarter of the measured ordering temperature for 7 of 9 in our first test but only 1 of 11 in a second, where it gave 0.1 to 2 times the measured one, and it was far too high for a ferromagnetic iodide."}, "notes": ["The couplings are from the energies of collinear orders, with the relaxed crystal held. 14 runs were made, in cells of up to 40 atoms. The k-meshes have 16 to 36 points.", "The magnons are from linear spin-wave theory without anisotropy.", "The Curie–Weiss temperature is much rougher than an ordering temperature, and can have the wrong sign where couplings compete.", "A coupling's neighbours are the number of such pairs that an atom of its first site has, on average.", "With the same couplings, quantum spins S would have mean-field and Curie–Weiss temperatures (S + 1)/S times as large as these classical ones.", "With a U the couplings and magnons may still be too strong. Classical spins order too low, which can hide that in the temperature.", "The values leave out spin–orbit coupling.", "The remaining notes are on the crystal's structure and ground state.", "In our tests on oxides of divalent Mn or Ni, the gap in r²SCAN with a U was mostly too narrow, by up to 1.8 eV.", "r²SCAN+U can choose the wrong magnetic order, or give one to a crystal that really has none."], "structure": {"cell": {"a": 5.555, "c": 7.968}, "sites": [["Sr", "4d", 0, 0.5, 0.25], ["Ni", "2a", 0, 0, 0], ["W", "2b", 0, 0, 0.5], ["O", "4e", 0, 0, 0.2591], ["O", "8h", 0.222, 0.2962, 0]], "relaxed_in": "r²SCAN+U (U = 2.4 eV on Ni and 3 eV on W)", "starting_structure": "a measured one from the Crystallography Open Database"}, "values": {"neel_temperature_K": 35, "mean_field_temperature_K": 48, "curie_weiss_temperature_K": -54, "model_keeps_the_order": true, "magnon_bandwidth_meV": 13, "fastest_magnon_speed_km_per_s": 9.2, "mean_spins_with_what_they_induce_μB": {"Ni": 2.0}, "chief_couplings": [{"pair": "Ni–Ni", "distance_Å": 5.55, "neighbours": 4, "spins": "half opposed", "J_meV": -0.17}, {"pair": "Ni–Ni", "distance_Å": 5.59, "neighbours": 8, "spins": "half opposed", "J_meV": -0.08}, {"pair": "Ni–Ni", "distance_Å": 7.86, "neighbours": 4, "spins": "opposed", "J_meV": -2.01}, {"pair": "Ni–Ni", "distance_Å": 7.97, "neighbours": 2, "spins": "opposed", "J_meV": -2.2}]}, "measured": ["The measured magnetic order is antiferromagnetic, collinear, of type II, k = (1/2, 0, 1/2), at 1.5 K, by neutron diffraction, on a powder (Su et al., arXiv:2303.14370, 2023).", "The measured Néel temperature is 56 K, from the magnetic susceptibility, on a polycrystal (Su et al., arXiv:2303.14370, 2023).", "The measured Weiss temperature is −92.8 K, fitted from 200 to 300 K, from the magnetic susceptibility, on a polycrystal (Su et al., arXiv:2303.14370, 2023).", "Another published value of the Weiss temperature is −175 K (quoted by Thompson et al., arXiv:1312.6553, 2013).", "A real order can be non-collinear, or repeat over a longer distance than any of the few arrangements that are calculated.", "A measured Weiss temperature is the intercept of a fit, and depends on the range that is fitted and on the crystal field as well as on the exchange.", "Measured: Curie-Weiss temperature -175 K.", "Measured: Curie-Weiss temperature -92.8 K (fitted from 200 to 300 K, from the magnetic susceptibility, on a polycrystal).", "Measured: Néel temperature 54 K (bulk form).", "Measured: Néel temperature 54 K (bulk material)."], "ground_state": {"method": "r²SCAN+U", "program": "dft", "energy_above_hull_meV_per_atom": 0, "magnetic_order": "antiferromagnetic"}, "notes_on_the_results": {"notes": ["They are fitted to E = −Σ J e·e over pairs of unit vectors, so a positive J favours parallel spins. There are 4 couplings, out to 8.0 Å, which take in those of longer bonds. The fit misses the energies by 0.06 meV per spin, where those energies span 13 meV per spin.", "All of one atom's couplings add up to: Ni +12.5 meV. In such a sum each counts as positive where it favours this order. In the model, parallel spins lie 13 meV per spin above this order, with the structure held.", "In the model this order is stable against every small turn, so no spiral, canting or other order lies lower."]}, "run_times": {"this_property": ["r²SCAN+U single point, 6 runs (spin-polarised): from 11 s (20 atoms, 32 k-points) to 32 s (40 atoms, 16 k-points) on 16 vCPUs, summing to 2.1 min.", "r²SCAN+U single point, 8 runs (spin-polarised): from 22 s (20 atoms, 36 k-points) to 63 s (40 atoms, 16 k-points) on 4 vCPUs, summing to 5.3 min.", "UppASD, classical Heisenberg Monte Carlo temperature scan with the model's ground state and spin waves (2 spins and 18 couplings per cell, supercells of some thousands of spins): 16 s on 16 vCPUs (Intel Xeon).", "Together these used 59 vCPU-minutes."]}}